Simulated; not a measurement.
{"material": "Ir(001) on Na₂O(110) (antifluorite structure)", "family": "metal films on oxides and halides", "design": {"metal": "Ir(001)", "substrate": "Na2O(110)"}, "interface": "Ir(001) on Na₂O(110) (antifluorite structure)", "metal_structure": "fcc", "model": "A clean film on a clean face, at 0 K. It is strained to a common cell with at least six of its atoms to a layer, and never to a smaller one or a multiple of that, even where the two lattices match, so it usually meets the face at many different sites. The work of adhesion is the work to part them, or twice the metal's surface energy if that is less. The contact angle follows from it by the Young–Dupré equation.", "method": "r²SCAN+rVV10 with PAW at 450 eV, in the DFT code. The learned potential PET-MAD searched for the face's reconstruction and the film's placing, and DFT relaxed the lowest that it found, with the ceramic's lower half held and the film's outer layers rigid. There is no dipole correction. Each material's crystal and surface energy, and an insulator's band edges, were calculated once beforehand, and aren't among this design's timed runs.", "check_against_measurements": {"summary": "The work of adhesion was compared with published wetting, mostly read at second hand (Harding 1970, Ogino 1973, Li 1992, Gladkikh 2015, and others). Nearly all is of liquid drops, whose works were divided by 0.78, the median ratio of the liquids' measured tensions to the calculated surface energies. On 46 pairs, changes were 0.73 J/m² off, against 0.84 for predicting none, but changes of substrate alone were no better than predicting none, and Fe, Co and Ni on silica came out about 1 J/m² too low. So the least change is supported only for a change of metal. A single contact angle, fitted to all pairs, does better, at 0.60. Pairs that reacted in the laboratory were left out, though some are allowed here, such as Ti on MgO. The angle was not scored, and the height and the barrier are unchecked. Three pairs that were found later, on Y₂O₃ and BaTiO₃, were missed by 0.4 to 0.6 J/m², and leave those figures nearly as they are. Only 16 of the listed crystals were compared, so the rest are unchecked, as are films of Sb, Bi and compounds.", "properties": {"work of adhesion": {"bar": "missed, with an error in a change of 0.73 J/m² where at most 0.45 was allowed, and 73% of signs right where 80% were needed", "least_change_taken_as_resolved": "0.8 J/m²"}}, "failed": {"a work of adhesion's change between two substrates": "an error in a change of 0.68 J/m², against a bar of 0.45 and 0.60 for predicting no change"}}, "work_of_adhesion_J_per_m2": 1.81, "work_to_part_J_per_m2": 1.81, "work_to_part_before_sides_relax_J_per_m2": 2.32, "work_to_part_by_PET_MAD_J_per_m2": 1.24, "given_back_as_sides_relax_J_per_m2": {"film": 0.3, "ceramic": 0.2}, "contact_angle_degrees": 119, "metal_surface_energy_J_per_m2": 3.55, "ceramic_surface_energy_mean_of_both_faces_J_per_m2": 0.77, "first_layer_above_highest_ceramic_atom_angstrom": 2.29, "first_layer_to_nearest_ceramic_atom": {"Ir–Na": {"least_angstrom": 2.82, "mean_angstrom": 2.92, "film_atoms": 6, "film_atoms_near_the_least": 6, "near_means_within_angstrom": 0.35}, "Ir–O": {"least_angstrom": 2.13, "mean_angstrom": 3.16, "film_atoms": 6, "film_atoms_near_the_least": 2, "near_means_within_angstrom": 0.35}}, "in_the_top_angstrom_of_a_cell_of_the_bare_face": "2 Na and 1 O", "area_angstrom2": 42.4, "film_principal_strains": [0.0102, -0.0476], "angle_as_laid_between_film_shortest_in_plane_bond_and_face_shortest_repeat_degrees": 0.0, "k_mesh": [5, 3, 1], "electron_barrier_with_HSE06_edges_eV": 1.07, "ceramic_HSE06_gap_on_its_mesh_eV": 3.55, "barrier_range_over_the_middle_atoms_eV": 0.08, "barrier_definition": "The bulk's HSE06 conduction edge, lined up on the electrostatic potential at the slab's middle atoms, less the slab's r²SCAN+rVV10 Fermi level. The range is the span of those atoms' line-ups. That span is between single sites of a thin, relaxed slab, and isn't the mean's error. In 173 test designs the innermost atoms alone moved the mean by at most about 0.25 eV.", "bulk_HSE06_and_r2SCAN_edges_seconds_on_16_CPUs": 11, "crystals": ["Na₂O is indexed in Fm-3m, with a = 5.478 Å, as DFT relaxed it. It started from the Crystallography Open Database's entry 1010876, which PET-MAD relaxed first."], "structure_relaxed_by_PET_MAD": {"cell_angstrom": [[0.0, 5.478, 0.0], [-7.747, 0.0, 0.0], [0.0, 0.0, 26.891]], "elements": ["Na", "Na", "Na", "Na", "O", "O", "Na", "Na", "O", "O", "Na", "Na", "Na", "Na", "Na", "Na", "O", "O", "Na", "Na", "Na", "Na", "O", "O", "Na", "Na", "Na", "Na", "O", "O", "Ir", "Ir", "Ir", "Ir", "Ir", "Ir", "Ir", "Ir", "Ir", "Ir", "Ir", "Ir", "Ir", "Ir", "Ir", "Ir", "Ir", "Ir", "Ir", "Ir", "Ir", "Ir", "Ir", "Ir"], "positions_angstrom": [[-1.935, 4.205, 5.503], [-5.808, 4.205, 5.503], [-1.938, 1.254, 5.5], [-5.811, 1.254, 5.5], [-3.873, 5.47, 5.656], [0.0, 5.47, 5.656], [-3.874, 1.364, 7.475], [-0.0, 1.364, 7.475], [-1.938, 2.734, 7.404], [-5.812, 2.734, 7.404], [-3.871, 4.097, 7.477], [-7.744, 4.097, 7.477], [-1.937, 4.108, 9.41], [-5.81, 4.108, 9.41], [-1.937, 1.37, 9.41], [-5.81, 1.37, 9.41], [-3.873, 0.0, 9.41], [0.0, 0.0, 9.41], [-3.86, 1.389, 11.329], [-0.018, 1.39, 11.336], [-3.858, 4.093, 11.324], [-7.761, 4.096, 11.341], [-1.939, 2.741, 11.322], [-5.808, 2.741, 11.371], [-1.943, 4.065, 13.244], [-5.788, 4.125, 13.272], [-1.944, 1.412, 13.243], [-5.808, 1.36, 13.272], [-3.762, 5.479, 13.304], [-0.121, 5.48, 13.311], [-8.311, 5.483, 15.39], [-5.822, 5.482, 15.782], [-11.082, 5.474, 15.383], [-8.369, 8.219, 15.616], [-5.824, 8.22, 15.739], [-11.025, 8.218, 15.615], [-9.698, 6.808, 17.405], [-7.139, 6.845, 17.57], [-4.51, 6.847, 17.572], [-9.698, 4.156, 17.407], [-7.139, 4.123, 17.568], [-4.509, 4.122, 17.57], [-8.407, 5.484, 19.474], [-5.825, 5.484, 19.474], [-10.99, 5.484, 19.474], [-8.407, 8.223, 19.474], [-5.825, 8.223, 19.474], [-10.99, 8.223, 19.474], [-9.698, 6.853, 21.391], [-7.116, 6.853, 21.391], [-4.534, 6.853, 21.391], [-9.698, 4.114, 21.391], [-7.116, 4.114, 21.391], [-4.534, 4.114, 21.391]]}, "structure_relaxed_by_DFT": {"cell_angstrom": [[0.0, 5.478, 0.0], [-7.747, 0.0, 0.0], [0.0, 0.0, 26.891]], "elements": ["Na", "Na", "Na", "Na", "O", "O", "Na", "Na", "O", "O", "Na", "Na", "Na", "Na", "Na", "Na", "O", "O", "Na", "Na", "Na", "Na", "O", "O", "Na", "Na", "Na", "Na", "O", "O", "Ir", "Ir", "Ir", "Ir", "Ir", "Ir", "Ir", "Ir", "Ir", "Ir", "Ir", "Ir", "Ir", "Ir", "Ir", "Ir", "Ir", "Ir", "Ir", "Ir", "Ir", "Ir", "Ir", "Ir"], "positions_angstrom": [[-1.935, 4.205, 5.503], [-5.808, 4.205, 5.503], [-1.938, 1.254, 5.5], [-5.811, 1.254, 5.5], [-3.873, 5.47, 5.656], [0.0, 5.47, 5.656], [-3.874, 1.364, 7.475], [-0.0, 1.364, 7.475], [-1.938, 2.734, 7.404], [-5.812, 2.734, 7.404], [-3.871, 4.097, 7.477], [-7.744, 4.097, 7.477], [-1.937, 4.108, 9.41], [-5.81, 4.108, 9.41], [-1.937, 1.37, 9.41], [-5.81, 1.37, 9.41], [-3.873, 0.0, 9.41], [0.0, 0.0, 9.41], [-3.859, 1.388, 11.34], [-0.018, 1.388, 11.343], [-3.859, 4.09, 11.34], [-7.765, 4.09, 11.343], [-1.939, 2.739, 11.306], [-5.812, 2.739, 11.346], [-1.942, 4.056, 13.241], [-5.81, 4.122, 13.267], [-1.943, 1.423, 13.242], [-5.811, 1.358, 13.267], [-3.746, 5.478, 13.292], [-0.14, 5.479, 13.298], [-8.323, 5.48, 15.384], [-5.822, 5.48, 15.758], [-11.068, 5.476, 15.379], [-8.375, 8.218, 15.628], [-5.823, 8.218, 15.73], [-11.019, 8.216, 15.627], [-9.697, 6.803, 17.388], [-7.142, 6.832, 17.517], [-4.506, 6.832, 17.517], [-9.697, 4.154, 17.389], [-7.141, 4.127, 17.517], [-4.505, 4.127, 17.516], [-8.406, 5.479, 19.455], [-5.824, 5.479, 19.455], [-10.988, 5.479, 19.455], [-8.406, 8.218, 19.455], [-5.824, 8.218, 19.455], [-10.988, 8.218, 19.455], [-9.697, 6.849, 21.372], [-7.115, 6.849, 21.372], [-4.532, 6.849, 21.372], [-9.697, 4.11, 21.372], [-7.115, 4.11, 21.372], [-4.532, 4.11, 21.372]]}, "notes_on_the_results": {"warnings": ["The ceramic itself would cleave for less than the work of adhesion, at 1.54 J/m²."]}, "run_times": ["search of a film's placings with PET-MAD (54 atoms): 83 s on 16 vCPUs (AMD EPYC).", "r²SCAN+rVV10 relaxation of a slab, 5 runs (24 to 54 atoms): 19 to 136 s each on 16 vCPUs (AMD EPYC, Intel Xeon).", "r²SCAN+rVV10 levels of a slab (54 atoms): 35 s on 16 vCPUs (Intel Xeon)."]}